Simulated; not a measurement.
{"formula": "NiAl2", "space_group": "I4/mmm", "property": "plasma frequency and Fermi velocity", "method": {"name": "r²SCAN", "program": "The DFT code and BoltzTraP2 26.3.1", "known_error": "In our tests on 28 metals, its plasma frequencies missed the measured ones by 13% in the median and were mostly too high, most of all in the magnets Fe and FeSn, at 1.7 and 2.6 times the measured."}, "notes": ["BoltzTraP2 interpolated the bands from 210 irreducible k-points. The sums over the Fermi surface are at 300 K, without spin–orbit coupling. The plasma frequency is Drude's, unscreened. All electrons are taken to have one mean free path λ, which isn't calculated. Correlations that make electrons heavier are left out."], "structure": {"cell": {"a": 3.998, "c": 11.176}, "sites": [["Ni", "4e", 0, 0, 0.1182], ["Al", "4c", 0, 0.5, 0], ["Al", "4d", 0, 0.5, 0.25]], "relaxed_in": "r²SCAN", "starting_structure": "a calculated one from the Alexandria database"}, "values": {"plasma_frequency_eV": 6.5, "rms_fermi_velocity_1e5_m_per_s": 8.05, "resistivity_times_mean_free_path_1e-16_ohm_m2": 9.66, "lowest_plasma_frequency_eV": 5.45, "highest_plasma_frequency_eV": 6.97, "resistivity_times_mean_free_path_along_best_axis_1e-16_ohm_m2": 8.35, "resistivity_times_mean_free_path_along_worst_axis_1e-16_ohm_m2": 14.1}, "ground_state": {"method": "r²SCAN", "program": "dft", "energy_above_hull_meV_per_atom": 59, "magnetic_order": "none"}, "notes_on_the_results": {"notes": ["The plasma frequency is 6.97 eV in the ab plane and 5.45 along c, with a root mean square of 6.50. On their own k-mesh, these sums have 0.37 states per eV and atom at the Fermi level.", "The resistivity times λ is 8.35 × 10⁻¹⁶ Ω m² in the ab plane and 14.1 along c, with a harmonic mean of 9.66."]}, "run_times": {"this_property": ["r²SCAN single point with band energies, 3 runs (6 atoms, 512 k-points): from 9 s (bands at 89 k-points) to 12 s (bands at 320 k-points) on 4 vCPUs (AMD EPYC), summing to 32 s.", "BoltzTraP2, band interpolation and Boltzmann transport, 2 runs (6 atoms, 5 bands): 10 s (89 irreducible k-points) and 12 s (210 irreducible k-points) on 4 vCPUs (AMD EPYC).", "Together these used 3.6 vCPU-minutes."]}}